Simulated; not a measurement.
{"formula": "Mg2CuAu", "space_group": "Fm-3m", "property": "relaxed structure and formation energy", "method": {"name": "r²SCAN", "program": "our DFT code", "known_error": "On alloys and other crystals with few anions or none in our tests, it missed measured formation enthalpies by 0.05 eV per atom and volumes by 1.5% on average. Its competing phases and elements may have used any of our builds. Put on one zero, their energies agreed within 0.13 meV per atom in nine of ten, but about one magnetic run in fifty ended in another state."}, "notes": ["A learned potential took the relaxation's first steps, and DFT finished it. No distortion of lower symmetry was looked for, except any that an order of spins or orbitals brings, so the crystal may be unstable against one.", "The values with spin–orbit coupling rest on a further run, with no atom moved. All the others leave it out. In our tests on six compounds, our DFT code and VASP differed by 0.01 eV per atom on average in the coupling's effect on the formation energy.", "The hull is built from a list of measured and predicted phases of these elements, in the same method. Most of those were relaxed by a learned potential and then loosely by DFT, which in a few left the potential's cell as it was.", "In our tests the cohesive energies of 22 transition metals missed by 0.4 eV per atom on average, and a compound carries its elements' errors in proportion.", "The states at the Fermi level are averaged over about 0.1 eV.", "The formation energy is relative to hcp Mg, fcc Cu and fcc Au.", "Our list of phases has no other structure of this formula, so none was compared."], "structure": {"cell": {"a": 6.393}, "sites": [["Mg", "8c", 0.25, 0.25, 0.25], ["Cu", "4a", 0, 0, 0], ["Au", "4b", 0.5, 0.5, 0.5]], "relaxed_in": "r²SCAN", "before_relaxation": {"source": "a calculated one from the Alexandria database", "space_group": "Fm-3m", "cell": {"a": 6.464}, "sites": [["Mg", "8c", 0.25, 0.25, 0.25], ["Cu", "4a", 0, 0, 0], ["Au", "4b", 0.5, 0.5, 0.5]]}}, "values": {"formation_energy_eV_per_atom": -0.354, "energy_above_hull_meV_per_atom": 40, "cohesive_energy_eV_per_atom": 3.04, "band_gap_eV": 0.0, "states_at_fermi_level_per_eV_per_atom": 0.27, "unenhanced_sommerfeld_coefficient_mJ_per_K2_per_mol_of_atoms": 0.63, "density_g_per_cm3": 7.86, "volume_Å3_per_atom": 16.33, "magnetic_order": "none", "formation_energy_with_spin_orbit_eV_per_atom": -0.366, "band_gap_with_spin_orbit_eV": 0.0, "states_at_fermi_level_with_spin_orbit_per_eV_per_atom": 0.27, "dimensions_of_bonding": 3, "is_polar": false, "nearest_neighbours_Å": {"Mg–Au": 2.77, "Mg–Cu": 2.77}, "neighbours": {"Mg": "4 Au at 2.77 Å, 4 Cu at 2.77 Å and 6 Mg at 3.20 Å", "Cu": "8 Mg at 2.77 Å and 6 Au at 3.20 Å", "Au": "8 Mg at 2.77 Å and 6 Cu at 3.20 Å"}, "lowest_mixture_of_other_formulas": [{"formula": "Mg5Au3", "space_group": "I4/mcm", "share_of_atoms": 0.5, "formation_energy_eV_per_atom": -0.542, "structure_is_from": "Alexandria"}, {"formula": "MgCu2", "space_group": "Fd-3m", "share_of_atoms": 0.375, "formation_energy_eV_per_atom": -0.126, "structure_is_from": "the Materials Project"}, {"formula": "MgAu", "space_group": "Pm-3m", "share_of_atoms": 0.125, "formation_energy_eV_per_atom": -0.61, "structure_is_from": "the Materials Project"}], "energy_above_that_mixture_meV_per_atom": 40}, "notes_on_the_results": {"notes": ["The relaxed crystal is itself among the listed phases, one built by analogy with a form of Mg₂AgAu.", "No lower state came from starting with parallel spins."]}, "run_times": {"relaxation_and_ground_state": ["The learned potential PET-MAD, first guess at the structure, which DFT may not use (4 atoms): 10 s on 4 vCPUs (Intel Xeon).", "Our DFT code, r²SCAN single point, 4 runs (4 atoms): from 4 s (8×8×8 k-mesh, light settings) to 7 s (8×8×8 k-mesh, spin-polarised, light settings) on 4 vCPUs (AMD EPYC), summing to 23 s.", "Our DFT code, r²SCAN relaxation, 2 runs (4 atoms): 7 s (8×8×8 k-mesh, 2 steps) and 15 s (15×15×15 k-mesh, 5 steps) on 4 vCPUs (AMD EPYC).", "Our DFT code, r²SCAN single point with band energies (4 atoms, 9×9×9 k-mesh, bands at 132 k-points): 7 s on 4 vCPUs (AMD EPYC).", "Our DFT code, r²SCAN single point with density of states (4 atoms, 13×13×13 k-mesh): 8 s on 4 vCPUs (AMD EPYC).", "Our DFT code, r²SCAN+SOC single point with density of states (4 atoms, 13×13×13 k-mesh): 12 s on 16 vCPUs (AMD EPYC).", "Together these used 7.9 vCPU-minutes."]}}